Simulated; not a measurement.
{"formula": "Rb2TlUCl8", "space_group": "P2/m", "property": "refractive index and optical absorption", "method": {"name": "r²SCAN+U by independent particles, moved to HSE06's gap, without excitons, local fields, phonons or spin–orbit coupling", "program": "dft", "known_error": "We have no test on magnets, and in our tests on 54 other crystals with direct gaps over 1.2 eV, it missed the refractive index measured below the gap by 3% on average."}, "notes": ["Spin–orbit coupling, which is left out, splits a partly filled f shell, and may change the gap and this spectrum markedly.", "The onsets share the error of HSE06's gap. We have no test on such magnets, and in our tests on four magnetic dioxides of actinides HSE06 missed the measured gap by 0.3 eV on average.", "Coordinates of k are in the reciprocal axes of the conventional cell.", "The remaining notes are on the crystal's structure and ground state.", "The ground state's moments on uranium are the spins alone, without the orbital moments that spin–orbit coupling brings. The real moments on uranium, and their order, may be quite different, or they may vanish.", "In our tests on UO₂, CeO₂ and CeF₃, the gap in r²SCAN+U was about 1 to 3 eV too narrow (against the measured gaps in Chen and Kaltsoyannis, J. Phys. Chem. C 126, 11426, 2022; Lukens et al., Chemical Science, 2023; and Itoh et al., Journal of Luminescence, 2009).", "With spin–orbit coupling a gap in r²SCAN+U is usually too narrow, so it needn't be nearer the real one than the gap without.", "r²SCAN+U can choose the wrong magnetic order, or give one to a crystal that really has none."], "caution": "The crystal's structure or ground state is in some doubt; see the notes after the results.", "structure": {"cell": {"a": 6.078, "b": 9.667, "c": 7.835, "beta": 90.01}, "sites": [["Rb", "2i", 0, 0.2381, 0], ["Tl", "1g", 0.5, 0, 0.5], ["U", "1h", 0.5, 0.5, 0.5], ["Cl", "2m", 0.1444, 0, 0.2391], ["Cl", "2n", 0.275, 0.5, 0.2232], ["Cl", "4o", 0.2591, 0.312, 0.6235]], "relaxed_in": "r²SCAN+U (U = 1 eV on uranium)", "starting_structure": "a calculated one from the Alexandria database"}, "values": {"refractive_index_at_long_wavelengths": 1.72, "electronic_permittivity": 2.96, "refractive_index_at_589_nm": 1.81, "refractive_index_at_589_nm_by_polarisation": {"at 21° from c": 1.75, "along b": 1.83, "at 21° from a": 1.85}, "birefringence_at_long_wavelengths": 0.085, "birefringence_at_589_nm": 0.099, "abbe_number": null, "onset_of_direct_absorption_at_1_per_μm_eV": 1.47, "onset_above_band_gap_eV": 0.07, "onset_of_direct_absorption_at_10_per_μm_eV": 3.81, "direct_absorption_at_589_nm_per_μm": 1.4, "efficiency_of_an_ideal_solar_cell_0.5_μm_thick_by_direct_absorption_percent": 23.6}, "ground_state": {"method": "r²SCAN+U", "program": "dft", "energy_above_hull_meV_per_atom": 102, "magnetic_order": "ferromagnetic", "kind_of_order_is_decided_in_this_method": false}, "notes_on_the_results": {"notes": ["Every transition is moved up by 0.90 eV, which makes the least direct gap 1.41 eV, as in HSE06. That is also its band gap, to within 0.02 eV.", "The transition across r²SCAN+U's least direct gap, at the zone-boundary point k = (0.5, 0, 0), is forbidden or nearly so: its Kane energy 2|p|²/m is under 0.01 eV. No transition at that point up to 3.0 eV higher has a mean Kane energy of 1 eV.", "Some polarisation reaches 1 per μm at 1.42 eV, and each has done so by 2.12 eV. But they don't all reach it at once until 2.30 eV.", "Up to 8 eV, the mean ε₂, smoothed by 0.1 eV, has 7 peaks, of which the lowest in energy and the most prominent are 0.33 at 1.6 eV, 1.6 at 4.3 eV, 3.3 at 6.0 eV and 2.2 at 6.8 eV.", "Light of 589 nm lies above the direct gap, so the index there is the real part of a complex one, which we haven't tested and which can change fast with the wavelength. The mean index doesn't rise from 656 nm to 486, where it is 1.74 and 1.61, so it has no Abbe number.", "Sunlight (AM1.5G) offers 33.0 mA/cm² above the band gap of 1.40 eV, of which a film 500 nm thick on a mirror, with no reflection at its front, absorbs 23.6. With only the radiative loss of a perfect absorber with that gap, a film's efficiency would be 23.6%. That is as uncertain as the absorption near the edge.", "The shift exceeds the gap that it corrects, so the strength of the absorption near the edge is uncertain. Where that absorption is strong, the index is uncertain too, even at long wavelengths. In a magnet one shift for all transitions is crude, and those within an ion's own shell, which colour many such crystals, are missing. With Tl and uranium, spin–orbit coupling could lower the edge by anything from almost nothing to about 1.2 eV, and no value from this spectrum is corrected for that. If p, d or f levels of Tl and uranium form a band edge, spin–orbit coupling mixes them, which can brighten a weak or forbidden transition, though not one that parity forbids, and can shrink the spread between polarisations. r²SCAN+U misplaces the f levels of uranium, so the transitions from or to them are unreliable.", "The remaining notes are on the crystal's structure and ground state.", "The crystal's relaxation moved far from the starting structure.", "The magnetic order is undecided, since the lowest states are too close to rank with confidence."]}, "run_times": {"this_property": ["HSE06 single point with band energies (12 atoms, 24 k-points, bands at 4 k-points, spin-polarised): 7.2 min on 16 vCPUs (Intel Xeon).", "HSE06 single point with band energies (12 atoms, 24 k-points, bands at 4 k-points, spin-polarised): 99 s on 32 vCPUs (AMD EPYC).", "PBEsol+U single point, 2 runs (12 atoms, 8 k-points, spin-polarised): 6 to 8 s each on 4 vCPUs (AMD EPYC).", "PBEsol+U search for the lowest filling of the orbitals (12 atoms, 8 k-points, spin-polarised, light settings): 74 s on 4 vCPUs (AMD EPYC).", "r²SCAN+U single point with independent-particle optics, 2 runs (12 atoms, 90 k-points, spin-polarised): 2.7 min (1 k-point for the optics, 34 empty bands) and 11 min (90 empty bands, k·p interpolation between the k-points) on 16 vCPUs (Intel Xeon).", "Together these used 6.7 vCPU-hours."]}}